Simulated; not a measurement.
{"formula": "Fe3Pt", "space_group": "Pm-3m", "property": "relaxed structure and ground state", "method": {"name": "vdW-DF2", "program": "VASP 6.6.1", "in_general": "The crystal is relaxed with density functional theory in VASP, a plane-wave PAW code, using vdW-DF2, a nonlocal van der Waals functional, with spin. DFT starts from a learned potential's guess (PET-MAD or PET-OMat) where that lies near the starting structure, and from the starting structure too where the guess goes far. A few collinear magnetic orders are tried wherever a moment survives, and the relaxation keeps the starting symmetry unless such an order lowers it. All this is at 0 K, for perfectly ordered crystals, without zero-point energy, spin–orbit coupling or a Hubbard U. VASP gives the energies, forces and stresses, and our own optimiser moves the atoms and the cell, with the stress corrected for the finite cutoff.", "caveats": ["This functional's exchange is a GGA's, which makes a magnetic insulator's gap far too narrow, or closes it. In our test rev-vdW-DF2 gave NiCl₂ 1.0 eV, where HSE06 gave 4.2."]}, "notes": ["This functional's exchange is a GGA's, which makes a magnetic insulator's gap far too narrow, or closes it. In our test rev-vdW-DF2 gave NiCl₂ 1.0 eV, where HSE06 gave 4.2."], "structure": {"cell": {"a": 3.834}, "sites": [["Fe", "3c", 0, 0.5, 0.5], ["Pt", "1a", 0, 0, 0]], "relaxed_in": "vdW-DF2", "starting_structure": "a measured one from the Crystallography Open Database", "before_relaxation": {"space_group": "Pm-3m", "cell": {"a": 3.73}, "sites": [["Fe", "3c", 0, 0.5, 0.5], ["Pt", "1a", 0, 0, 0]]}}, "values": {"volume_Å3_per_atom": 14.09, "density_g_per_cm3": 10.68, "formation_energy_eV_per_atom": -0.058, "band_gap_eV": 0.0, "magnetic_order": "ferromagnetic", "net_spin_moment_μB_per_formula_unit": 8.53, "largest_atomic_spin_moment_μB": 2.78}, "measured": ["Measured at an unlisted temperature: a = 3.730 Å (Buschow et al., Journal of Magnetism and Magnetic Materials 38, 1, 1983; COD 1523353). The relaxed volume is 8.6% larger."], "notes_on_the_results": {"notes": ["Relaxed Fe₃Pt: space group Pm-3m, 4 atoms in the primitive cell, 14.09 Å³ per atom, 10.68 g/cm³", "Neighbours: Fe has 8 Fe at 2.71 Å and 4 Pt at 2.71 Å [cuboctahedron]. Pt has 12 Fe at 2.71 Å [cuboctahedron]. The shortest Pt–Pt distance is 3.83 Å.", "Formation energy: −0.058 eV per atom, from ferromagnetic bcc Fe (space group Im-3m) and fcc Pt (space group Fm-3m).", "Magnetism: ferromagnetic, with a net moment of 8.53 μB per formula unit (μ₀M = 1.763 T). The moments within atomic spheres, whose radii are about 0.4 of each atom's shortest bond and so grow with it, are Fe 2.78, Pt 0.41 μB.", "This is the lowest state found from eight collinear starts. On the structure relaxed from parallel spins, rougher runs with fewer k-points give the states these energies in meV per Fe, by the share of Fe–Fe pairs that are opposed: parallel, 0; 1/3 at 2.71 Å and 1/3 at 3.83 Å, +52; 1/4 at 2.71 Å and half at 3.83 Å, +70; 2/3 at 2.71 Å and 1/3 at 3.83 Å, +85. With each relaxed and with the full k-points, the best other state lies 49 meV per Fe higher. The list leaves out further states, from +137 up.", "Band gap (vdW-DF2): none, so it is a metal. The density of states at the Fermi level, averaged over about 0.1 eV, is 1.21 per eV per atom. Its spin polarisation is 74%, in favour of the minority spin."]}, "run_times": {"this_calculation": ["VASP, vdW-DF2 single point, 10 runs: from 18 s (4 atoms, 5×5×5 k-mesh, spin-polarised, light settings) to 8.2 min (8 atoms, 432 k-points, spin-polarised) on 16 vCPUs, summing to 23 min.", "VASP, vdW-DF2 single point (16 atoms, 108 k-points, spin-polarised, light settings): 7.0 min on 32 vCPUs (AMD EPYC).", "The learned potential PET-OMat, finite-difference Hessian to precondition DFT's relaxation, 5 runs: from 6 s (8 atoms) to 10 s (4 atoms) on 4 vCPUs (AMD EPYC), summing to 40 s.", "VASP, vdW-DF2 relaxation, 5 runs (spin-polarised): from 2.6 min (4 atoms, 500 k-points, 3 steps) to 14 min (8 atoms, 432 k-points, 3 steps) on 16 vCPUs, summing to 42 min.", "VASP, vdW-DF2 single point with band energies (4 atoms, 2,048 k-points, bands at 85 k-points, spin-polarised): 2.9 min on 16 vCPUs (Intel Xeon).", "Together these used 22 vCPU-hours."]}}